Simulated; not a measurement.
{"formula": "Ta3Nb2Mo", "space_group": "P2_1/m", "property": "Bader charges", "method": {"name": "r²SCAN, with Bader's analysis of the density", "program": "our DFT code", "known_error": "In our tests on over 100 crystals, our DFT code's and VASP's mean charges of an element differed by 0.01 e in the median, and by about 0.3 e at most, in perchlorates, where our DFT code's match a calculation with all the electrons."}, "notes": ["Sites are numbered by element in the order of the structure's list, and are given only where an element's atoms differ by 0.05 e or more.", "A Bader charge is not an oxidation state: in a salt it's usually smaller, and in an alloy it also counts how the atoms share the space.", "Our own script averages the atoms' charges, and gives any maximum of the density on a bond between two like atoms of a non-metal or metalloid to those atoms.", "Electrons between the atoms, as in an electride, count as an atom's unless the density has a maximum there.", "The values leave out spin–orbit coupling."], "structure": {"cell": {"a": 5.648, "b": 4.612, "c": 8.094, "beta": 90.07}, "sites": [["Ta", "2e", 0.0007, 0.25, 0.263], ["Ta", "2e", 0.4972, 0.25, 0.2444], ["Ta", "2e", 0.6738, 0.25, 0.5773], ["Nb", "2e", 0.3243, 0.25, 0.9101], ["Nb", "2e", 0.8246, 0.25, 0.92], ["Mo", "2e", 0.1715, 0.25, 0.5839]], "relaxed_in": "r²SCAN", "starting_structure": "a calculated one from the Alexandria database"}, "values": {"mean_charges_e": {"Ta": 0.13, "Nb": 0.13, "Mo": -0.65}, "charges_of_unlike_sites_e": {"Ta1": 0.16, "Ta2": -0.06, "Ta3": 0.3}, "mean_basin_volumes_Å3": {"Ta": 17.6, "Nb": 17.1, "Mo": 18.5}}, "ground_state": {"method": "r²SCAN", "program": "our DFT code", "energy_above_hull_meV_per_atom": 18, "magnetic_order": "none"}, "run_times": {"this_property": ["Our DFT code, r²SCAN single point with Bader charges (12 atoms, 432 k-points): 27 s on 16 vCPUs (AMD EPYC)."]}}